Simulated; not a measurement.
{"formula": "Ca2V3O8", "space_group": "P6_3", "property": "infrared spectrum", "method": {"name": "r²SCAN+U (U = 1 eV on V), from the harmonic vibrations at Γ and the Born charges, with those charges from Berry phases, and with the electronic permittivity in HSE06", "program": "dft", "known_error": "In our tests of r²SCAN on 200 measured infrared and Raman lines of 41 crystals, half of the frequencies were within 1.6% and nine in ten within 7%, soft ones worst, but no intensity was compared with a measurement; none of those tests was on a magnet."}, "notes": ["In our tests HSE06's electronic permittivity was 5% below the measured one in MnO, and 7 to 25% below PBEsol+U's in four oxides.", "By symmetry, the optical modes are 13E2, seen in Raman spectra alone; 12A + 12E1, seen in both Raman and infrared spectra; and 13B, seen in neither.", "Only a few kinds of bond are examined in naming a mode's motion, so it may also stretch others.", "The magnetic order has less symmetry than the atoms, and the modes are averaged over its domains, so any splitting that it causes is left out.", "The lines are at their harmonic, transverse frequencies. Stability away from Γ wasn't calculated. Intensities are areas, averaged over directions and for a mole of the formula as it's written. A relative one has the largest as 100, and is null where symmetry forbids the line. Brackets give the direction of the field that is absorbed. Only the main shares of the kinetic energy are given.", "The remaining notes are on the crystal's structure and ground state.", "r²SCAN+U can choose the wrong magnetic order, or give one to a crystal that really has none.", "A U can give moments to a compound with one d electron that really has none, as it does the metal SrVO₃, and VO₂, whose ions really pair."], "caution": "Some of these results are doubtful; see the notes after them.", "values": {"infrared_active_lines": 24, "strongest_line_cm-1": 284, "its_intensity_km_per_mol": 2467, "total_intensity_km_per_mol": 15656, "highest_polar_longitudinal_frequency_cm-1": 788, "lines": [{"frequency_cm-1": 56, "symmetry": "E2", "relative_intensity": null, "raman_active": true, "kinetic_energy": "V 60%, O 30%"}, {"frequency_cm-1": 94, "symmetry": "A (∥ c)", "relative_intensity": 0, "raman_active": true, "kinetic_energy": "V 87%"}, {"frequency_cm-1": 108, "symmetry": "B", "relative_intensity": null, "raman_active": false, "kinetic_energy": "V 94%"}, {"frequency_cm-1": 116, "symmetry": "E1 (⊥ c)", "relative_intensity": 87, "raman_active": true, "kinetic_energy": "V 71%, Ca 16%"}, {"frequency_cm-1": 121, "symmetry": "E2", "relative_intensity": null, "raman_active": true, "kinetic_energy": "V 61%, Ca 25%"}, {"frequency_cm-1": 153, "symmetry": "E1 (⊥ c)", "relative_intensity": 25, "raman_active": true, "kinetic_energy": "V 59%, Ca 27%"}, {"frequency_cm-1": 155, "symmetry": "B", "relative_intensity": null, "raman_active": false, "kinetic_energy": "V 56%, O 39%"}, {"frequency_cm-1": 164, "symmetry": "E2", "relative_intensity": null, "raman_active": true, "kinetic_energy": "Ca 47%, V 34%, O 19%"}, {"frequency_cm-1": 179, "symmetry": "E2", "relative_intensity": null, "raman_active": true, "kinetic_energy": "O 38%, Ca 31%, V 31%"}, {"frequency_cm-1": 197, "symmetry": "A (∥ c)", "relative_intensity": 0, "raman_active": true, "kinetic_energy": "Ca 57%, O 32%"}, {"frequency_cm-1": 204, "symmetry": "E1 (⊥ c)", "relative_intensity": 76, "raman_active": true, "kinetic_energy": "O 64%, Ca 24%"}, {"frequency_cm-1": 214, "symmetry": "E2", "relative_intensity": null, "raman_active": true, "kinetic_energy": "O 57%, Ca 23%, V 19%"}, {"frequency_cm-1": 221, "symmetry": "B", "relative_intensity": null, "raman_active": false, "kinetic_energy": "Ca 86%"}, {"frequency_cm-1": 245, "symmetry": "E1 (⊥ c)", "relative_intensity": 85, "raman_active": true, "kinetic_energy": "Ca 61%, O 26%"}, {"frequency_cm-1": 257, "symmetry": "A (∥ c)", "relative_intensity": 25, "raman_active": true, "kinetic_energy": "Ca 69%, O 29%"}, {"frequency_cm-1": 275, "symmetry": "B", "relative_intensity": null, "raman_active": false, "kinetic_energy": "O 58%, Ca 39%"}, {"frequency_cm-1": 284, "symmetry": "E1 (⊥ c)", "relative_intensity": 100, "raman_active": true, "kinetic_energy": "O 55%, Ca 27%, V 18%"}, {"frequency_cm-1": 286, "symmetry": "B", "relative_intensity": null, "raman_active": false, "kinetic_energy": "O 53%, Ca 34%"}, {"frequency_cm-1": 287, "symmetry": "E2", "relative_intensity": null, "raman_active": true, "kinetic_energy": "O 63%, Ca 25%", "motion": "stretches V–O"}, {"frequency_cm-1": 297, "symmetry": "E1 (⊥ c)", "relative_intensity": 42, "raman_active": true, "kinetic_energy": "O 83%"}, {"frequency_cm-1": 304, "symmetry": "A (∥ c)", "relative_intensity": 3, "raman_active": true, "kinetic_energy": "O 73%, Ca 21%", "motion": "stretches V–O"}, {"frequency_cm-1": 315, "symmetry": "E2", "relative_intensity": null, "raman_active": true, "kinetic_energy": "O 71%, Ca 17%"}, {"frequency_cm-1": 343, "symmetry": "B", "relative_intensity": null, "raman_active": false, "kinetic_energy": "O 96%", "motion": "stretches V–O"}, {"frequency_cm-1": 350, "symmetry": "A (∥ c)", "relative_intensity": 0, "raman_active": true, "kinetic_energy": "O 61%, V 34%"}, {"frequency_cm-1": 351, "symmetry": "A (∥ c)", "relative_intensity": 0, "raman_active": true, "kinetic_energy": "O 82%", "motion": "stretches V–O"}, {"frequency_cm-1": 362, "symmetry": "B", "relative_intensity": null, "raman_active": false, "kinetic_energy": "O 56%, V 24%, Ca 19%", "motion": "stretches V–O"}, {"frequency_cm-1": 370, "symmetry": "E1 (⊥ c)", "relative_intensity": 2, "raman_active": true, "kinetic_energy": "O 67%, V 26%"}, {"frequency_cm-1": 374, "symmetry": "E2", "relative_intensity": null, "raman_active": true, "kinetic_energy": "O 71%, V 21%", "motion": "stretches V–O"}, {"frequency_cm-1": 418, "symmetry": "E1 (⊥ c)", "relative_intensity": 20, "raman_active": true, "kinetic_energy": "O 83%", "motion": "stretches V–O"}, {"frequency_cm-1": 423, "symmetry": "E2", "relative_intensity": null, "raman_active": true, "kinetic_energy": "O 77%, V 17%", "motion": "stretches V–O"}, {"frequency_cm-1": 433, "symmetry": "A (∥ c)", "relative_intensity": 10, "raman_active": true, "kinetic_energy": "O 87%"}, {"frequency_cm-1": 442, "symmetry": "B", "relative_intensity": null, "raman_active": false, "kinetic_energy": "O 72%, V 26%"}, {"frequency_cm-1": 451, "symmetry": "E2", "relative_intensity": null, "raman_active": true, "kinetic_energy": "O 97%", "motion": "stretches V–O"}, {"frequency_cm-1": 451, "symmetry": "E1 (⊥ c)", "relative_intensity": 6, "raman_active": true, "kinetic_energy": "O 98%", "motion": "stretches V–O"}, {"frequency_cm-1": 479, "symmetry": "B", "relative_intensity": null, "raman_active": false, "kinetic_energy": "O 69%, V 28%"}, {"frequency_cm-1": 487, "symmetry": "A (∥ c)", "relative_intensity": 3, "raman_active": true, "kinetic_energy": "O 60%, V 36%"}, {"frequency_cm-1": 500, "symmetry": "E2", "relative_intensity": null, "raman_active": true, "kinetic_energy": "O 91%", "motion": "stretches V–O"}, {"frequency_cm-1": 504, "symmetry": "E1 (⊥ c)", "relative_intensity": 34, "raman_active": true, "kinetic_energy": "O 89%", "motion": "stretches V–O"}, {"frequency_cm-1": 534, "symmetry": "A (∥ c)", "relative_intensity": 0, "raman_active": true, "kinetic_energy": "O 83%"}, {"frequency_cm-1": 550, "symmetry": "B", "relative_intensity": null, "raman_active": false, "kinetic_energy": "O 91%"}, {"frequency_cm-1": 551, "symmetry": "A (∥ c)", "relative_intensity": 25, "raman_active": true, "kinetic_energy": "O 73%, V 25%", "motion": "stretches V–O"}, {"frequency_cm-1": 573, "symmetry": "B", "relative_intensity": null, "raman_active": false, "kinetic_energy": "O 84%", "motion": "stretches V–O"}, {"frequency_cm-1": 573, "symmetry": "E2", "relative_intensity": null, "raman_active": true, "kinetic_energy": "O 83%", "motion": "stretches V–O"}, {"frequency_cm-1": 573, "symmetry": "E1 (⊥ c)", "relative_intensity": 16, "raman_active": true, "kinetic_energy": "O 84%", "motion": "stretches V–O"}, {"frequency_cm-1": 650, "symmetry": "A (∥ c)", "relative_intensity": 26, "raman_active": true, "kinetic_energy": "O 85%", "motion": "stretches V–O"}, {"frequency_cm-1": 700, "symmetry": "E1 (⊥ c)", "relative_intensity": 38, "raman_active": true, "kinetic_energy": "O 88%", "motion": "stretches V–O"}, {"frequency_cm-1": 701, "symmetry": "E2", "relative_intensity": null, "raman_active": true, "kinetic_energy": "O 88%", "motion": "stretches V–O"}, {"frequency_cm-1": 701, "symmetry": "B", "relative_intensity": null, "raman_active": false, "kinetic_energy": "O 88%", "motion": "stretches V–O"}, {"frequency_cm-1": 715, "symmetry": "A (∥ c)", "relative_intensity": 8, "raman_active": true, "kinetic_energy": "O 93%", "motion": "stretches V–O"}, {"frequency_cm-1": 763, "symmetry": "B", "relative_intensity": null, "raman_active": false, "kinetic_energy": "O 77%, V 22%", "motion": "stretches V–O"}]}, "structure": {"cell": {"a": 5.962, "c": 10.506}, "sites": [["Ca", "2b", "1/3", "2/3", 0], ["Ca", "2b", "1/3", "2/3", 0.4158], ["V", "6c", 0.1484, 0.3265, 0.6904], ["O", "2a", 0, 0, 0.091], ["O", "2b", "1/3", "2/3", 0.7876], ["O", "6c", 0.0429, 0.5347, 0.589], ["O", "6c", 0.137, 0.8284, 0.2832]], "relaxed_in": "r²SCAN+U (U = 1 eV on V)", "starting_structure": "a calculated one from the Alexandria database"}, "ground_state": {"method": "r²SCAN+U", "program": "dft", "energy_above_hull_meV_per_atom": 129, "magnetic_order": "antiferromagnetic"}, "notes_on_the_results": {"notes": ["The second strongest line, at 116 cm⁻¹, is 87% as strong as the strongest, so a small error could make them change places.", "The Born charges, as means over directions and each element's atoms, are 2.64 for Ca, 4.69 for V and −2.42 for O. A line's dipole needn't follow from the mean Born charges, since their principal values run from 2.19 to 3.70 for Ca, from 1.94 to 7.44 for V and from −3.87 to −1.01 for O.", "The remaining notes are on the crystal's structure and ground state.", "Another structure of this formula, one from the Materials Project in space group C2/m, lies 106 meV per atom below the crystal."]}, "run_times": {"this_property": ["r²SCAN+U finite-difference Γ-point phonons with their ground state (52 atoms, 24 k-points, spin-polarised): 3.2 h on 16 vCPUs (Intel Xeon).", "r²SCAN+U single point with Berry-phase polarisation, 79 runs (52 atoms, 45 k-points, spin-polarised): 92 s to 4.4 min each on 16 vCPUs, summing to 3.5 h.", "HSE06 single point (52 atoms, 12 k-points, spin-polarised): 35 min on 16 vCPUs (Intel Xeon).", "HSE06 DFPT permittivity and Born charges with their ground state (52 atoms, 12 k-points, further k-points of its own for the field's response, spin-polarised): 24 min on 32 vCPUs (Intel Xeon).", "Together these used 129 vCPU-hours."]}}